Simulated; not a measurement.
{"formula": "K2CdHfS4", "space_group": "P2/m", "property": "orbital make-up of the electronic states", "method": {"name": "r²SCAN, with Löwdin's projections of the states", "program": "our DFT code", "known_error": "In our tests on 61 crystals, our DFT code and VASP agreed within 0.05 eV on a centre and 1 point on a share nine times in ten, but another choice of orbitals often changes a share by 10 to 60% of itself, and typically moves a centre by 0.1 eV, or by 0.3 for an early metal's d and 0.7 for a metal's p."}, "notes": ["Our DFT code projects the states on free atoms' orbitals, made orthogonal by Löwdin's method, and our own script averages over energy, so counts and shares are approximate.", "A shell's centre is the mean energy of the middle 80% of its filled states, over all its element's atoms, and its marks are the means around their 10% and 90% points. Its count includes its share of the bonds, so a formally empty shell has one too.", "In our tests against measurement (in arXiv:1505.05245 and arXiv:2007.11150), r²SCAN put the d states of Zn and Cd 1.6 to 3.2 eV too high.", "Energies are from the valence-band top, and states are counted down to −17 eV. A shell may have gaps between its marks, so its centre is a mean and needn't be a level. Weight in a distant band can pull a mark far out, and the centre too.", "The shares of the highest filled and the lowest empty state are means over any states that are degenerate with them. Those within 0.3 eV can differ, since a flatter band nearby can outweigh that state.", "The rest of the states lies in shells that aren't named, such as most elements' outer s, or in no orbital, as between the atoms. Most metals' empty p shells aren't projected on, so their neighbours' counts and shares take in part of that weight.", "These states are calculated without spin–orbit coupling, which would split Hf 5d.", "The remaining notes are on the crystal's structure and ground state.", "The gap in r²SCAN is typically 20 to 30% too narrow, by our tests."], "values": {"filled_shells": {"K 3p": {"electrons_per_atom": 6.0, "centre_eV": -13.67, "lower_mark_eV": -14.1, "upper_mark_eV": -13.0}, "Cd 4d": {"electrons_per_atom": 10.0, "centre_eV": -7.75, "lower_mark_eV": -7.9, "upper_mark_eV": -7.6}, "Hf 5d": {"electrons_per_atom": 2.5, "centre_eV": null, "lower_mark_eV": null, "upper_mark_eV": -1.7}, "S 3p": {"electrons_per_atom": 5.0, "centre_eV": -2.28, "lower_mark_eV": -4.0, "upper_mark_eV": -0.8}}, "shares_within_0.3_eV_of_the_valence_band_top_percent": {"S 3p": 92, "Cd 4d": 4, "Hf 5d": 2, "the rest": 2}, "shares_within_0.3_eV_of_the_conduction_band_bottom_percent": {"Hf 5d": 76, "S 3p": 9, "the rest": 15}, "shares_of_the_highest_filled_state_percent": {"S 3p": 95, "Cd 4d": 4, "the rest": 1}, "shares_of_the_lowest_empty_state_percent": {"Hf 5d": 77, "S 3p": 6, "the rest": 18}}, "structure": {"cell": {"a": 6.882, "b": 3.843, "c": 7.6, "beta": 108.13}, "sites": [["K", "1a", 0, 0, 0], ["K", "1e", 0.5, 0.5, 0], ["Cd", "1f", 0, 0.5, 0.5], ["Hf", "1g", 0.5, 0, 0.5], ["S", "2m", 0.2484, 0, 0.6895], ["S", "2n", 0.2901, 0.5, 0.2996]], "relaxed_in": "r²SCAN", "starting_structure": "a calculated one from the Alexandria database"}, "ground_state": {"method": "r²SCAN", "program": "our DFT code", "energy_above_hull_meV_per_atom": 21, "magnetic_order": "none"}, "notes_on_the_results": {"notes": ["Part of Hf 5d lies far down, among the s bands, which pull its lower mark down to −11.8 eV, and can pull its centre too, which comes out at −3.94 eV, so neither is given as a value.", "The highest energy at which K 3p holds most of the states is −13.19 eV, with no empty range between that and the next filled states."]}, "run_times": {"this_property": ["Our DFT code, r²SCAN single point with density of states (8 atoms, 112 k-points, 1,080-point k-mesh for the density of states): 28 s on 16 vCPUs (Intel Xeon)."]}}